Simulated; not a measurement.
{"formula": "BiFeSc2O6", "space_group": "R3", "property": "band gap and magnetic moments under pressure", "method": {"name": "r²SCAN+U (U = 2.5 eV on Fe), from cells of slightly less and more volume with the shape and atoms relaxed, at 0 K", "program": "dft", "known_error": "In our tests of r²SCAN on nine mostly stiff crystals without moments, the gap's dE/d ln V was on average 1.0 eV from the measured one and its dE/dP 7 meV per GPa, though a soft crystal's error per GPa can be many times that, and those tests say nothing of a magnet's slopes."}, "notes": ["The slopes leave out spin–orbit coupling, which can change them.", "The remaining notes are on the crystal's structure and ground state.", "In our tests on oxides, the gap in r²SCAN with a U missed measured ones by 0.5 eV on average, and was about as often too wide as too narrow.", "With spin–orbit coupling a gap in r²SCAN+U is usually too narrow, so it needn't be nearer the real one than the gap without.", "r²SCAN+U can choose the wrong magnetic order, or give one to a crystal that really has none."], "caution": "Some of these results are doubtful; see the notes after them.", "structure": {"cell": {"a": 5.441, "c": 14.406}, "sites": [["Bi", "3a", 0, 0, 0], ["Fe", "3a", 0, 0, 0.4822], ["Sc", "3a", 0, 0, 0.2728], ["Sc", "3a", 0, 0, 0.7813], ["O", "9b", 0.017, 0.6686, 0.5416], ["O", "9b", 0.0312, 0.4156, 0.0475]], "relaxed_in": "r²SCAN+U (U = 2.5 eV on Fe)", "starting_structure": "a calculated one from the Alexandria database"}, "values": {"gap_slope_with_pressure_meV_per_GPa": -0.1, "gap_slope_with_log_volume_eV": 0.01, "least_direct_gap_slope_with_log_volume_eV": -0.12, "log_moment_slope_with_log_volume": 0.03, "hydrostatic_bulk_modulus_GPa": 165}, "ground_state": {"method": "r²SCAN+U", "program": "dft", "energy_above_hull_meV_per_atom": 98, "band_gap_eV": 2.17, "band_gap_with_spin_orbit_eV": 2.03, "magnetic_order": "antiferromagnetic"}, "notes_on_the_results": {"notes": ["With 2% less and more volume (steps of 0.02 in ln V), and the shape and atoms relaxed, in the same magnetic order, the pressure changes by +3.41 and −3.18 GPa, which is a bulk modulus of 165 GPa. Each 1% of volume changes a by 0.25% and c by 0.50%.", "The r²SCAN+U gap changes by −1 meV when squeezed and by 0 meV when stretched, so dE/d ln V is 0.01 eV and dE/dP is −0.1 meV per GPa.", "The least direct gap changes by +2 meV when squeezed and by −3 meV when stretched, so its dE/d ln V is −0.12 eV and its dE/dP is 0.7 meV per GPa.", "The integral of the spin density's size, which is 0.50 μB per atom, changes by −0.05% when squeezed and by +0.05% when stretched, so d ln m/d ln V is 0.03.", "A slope of under 1 eV in the volume is within the method's error, so even its sign is unsure."]}, "run_times": {"this_property": ["r²SCAN+U relaxation in a fixed cell, 9 runs (20 atoms, 168 k-points, spin-polarised): from 89 s (3 steps) to 2.5 min (6 steps) on 16 vCPUs (AMD EPYC), summing to 19 min.", "r²SCAN+U single point with band energies, 3 runs (20 atoms, 168 k-points, bands at 95 k-points, spin-polarised): 62 to 66 s each on 16 vCPUs (AMD EPYC), summing to 3.2 min.", "Together these used 5.9 vCPU-hours."]}}